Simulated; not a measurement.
{"formula": "TaW4", "space_group": "I4/m", "property": "electric field gradients and quadrupole couplings", "method": {"name": "r²SCAN", "program": "dft", "known_error": "In our tests on 74 crystals, 83 quadrupole couplings of various elements lay typically 10% from the measured ones, and within 25% four times in five, though small ones can be far off."}, "notes": ["The gradients are for atoms at rest. Vzz is the tensor's principal value of largest size. A coupling is the size of eQVzz/h, for the isotope's tabulated quadrupole moment Q (Stone, IAEA, INDC(NDS)-0833, 2021).", "Spin–orbit coupling is left out, which can move the gradients at and beside Ta and W. In our tests it moved some heavy elements' by next to nothing, and Bi's in Bi₂Se₃ by over half.", "We haven't compared a gradient at W with measurement, so the known error doesn't cover it."], "caution": "Some of these results are doubtful; see the notes after them.", "values": {"sites": {"Ta": {"Vzz_1e21_V_per_m2": -3.0, "asymmetry": 0.0, "Vzz_axis": "along c", "isotope": "181Ta", "quadrupole_coupling_size_MHz": 230, "highest_NQR_line_MHz": 49.2}, "W": {"Vzz_1e21_V_per_m2": -2.68, "asymmetry": 0.42}}}, "structure": {"cell": {"a": 7.138, "c": 3.188}, "sites": [["Ta", "2a", 0, 0, 0], ["W", "8h", 0.197, 0.3988, 0]], "relaxed_in": "r²SCAN", "starting_structure": "a calculated one from the Alexandria database"}, "ground_state": {"method": "r²SCAN", "program": "dft", "energy_above_hull_meV_per_atom": 3, "magnetic_order": "none"}, "notes_on_the_results": {"notes": ["At Ta, a coarser mesh of k-points changes the gradient by 8%.", "By Löwdin's projections, Ta's d orbitals hold 4.11 electrons, and dxy + dx²−y² − (dxz + dyz)/2 − dz² is −0.01, with z along the axis of Vzz. These counts move charge from anions to cations, so they compare only between sites with like neighbours, and to about 0.03 electron. A positive imbalance makes Vzz more positive, but uneven p orbitals, which aren't counted, often outweigh it.", "At W, a coarser mesh of k-points may change the gradient by up to a quarter, or by 0.04 × 10²¹ V/m² where it is small."]}, "run_times": {"this_property": ["r²SCAN single point with electric field gradients (5 atoms, 5,184 k-points): 6 s on 16 vCPUs (AMD EPYC).", "r²SCAN single point with electric field gradients (5 atoms, 2,187 k-points): 13 s on 4 vCPUs (AMD EPYC).", "r²SCAN single point (5 atoms, 1,029 k-points): 11 s on 4 vCPUs (AMD EPYC).", "Together these used 3.2 vCPU-minutes."]}}